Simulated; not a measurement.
{"material": "amorphous SiO₂/largely crystalline HfO₂ with an oxide layer of Zr", "family": "dipole layers between amorphous silica and largely crystalline hafnia", "design": {"dopant": "Zr", "codopant": null, "share": 50}, "added_cations_1e14_per_cm2": {"Zr": 7.26}, "method": "Learned potentials made this structure. NEP89 quenched the two films, and PET-MAD relaxed them, and then, with every mass set to 25 u, melted the middle of the stack at 5000 K, held it at 3200 K for 4.5 ps, cooled it to 1400 K in 9 ps and then to 100 K, and relaxed it. r²SCAN at 500 eV (PAW, Γ point, dipole correction) then relaxed it for up to 12 steps, towards 0.12 eV/Å. Atoms tagged 0 stayed where the potentials put them, and those tagged 2 moved as one body. The undoped stacks' and crystalline oxides' values were calculated beforehand in the DFT code, with the same PAW files. A threshold shift is the vacuum step of a blank, which is the same stack with a layer of HfO₂, less this stack's.", "check_against_measurements": "This method missed its check: for six elements, differences between mean shifts were 0.32 V off, where 0.25 was allowed and predicting no change gives 0.44. That supports a large change's direction, and not its size. The other quantities are unchecked. No measured shift was compared for Zr.", "limits": "There is no silicon channel, gate metal or fixed charge, and the layer was put at the interface by hand. The potentials have no explicit long-range electrostatics. PET-MAD's energies favour large dipoles more than r²SCAN's do, so it probably exaggerates differences between layers. The slab's free faces can set its gap. The melt's height is fixed by an assumed volume for each oxide, which the added thickness mostly repeats.", "note": "This is one small glass. Its step scatters from glass to glass by 0.6 to 1.2 V, depending on the layer, so only the mean of many is a prediction. A state's shares are as the DFT code divides it among the atoms, and another division would give other shares.", "zero_of_the_shifts": "The blank only adds HfO₂ to HfO₂, which should shift nothing, yet its vacuum step lies 0.26 ± 0.05 V from that of the stack with no layer, for an unknown cause. So the zero of these shifts is unsure by about that much, and those from the blank were mostly more negative than the measured ones. This layer's mean shift is negative from the blank and positive from the stack with no layer, so the calculation doesn't show which way it moves a threshold.", "threshold_shift_of_all_cells_V": {"mean": -0.075, "standard_error": 0.065, "cells": 125, "mean_from_the_stack_with_no_layer": 0.199}, "r2SCAN": {"vacuum_step_hafnia_less_silica_eV": -1.167, "slab_gap_eV": 4.187, "highest_filled_state_shares": {"Si": 0.01, "O": 0.94, "Hf": 0.01, "Zr": 0.04}, "lowest_empty_state_shares": {"Si": 0.01, "O": 0.35, "Hf": 0.02, "Zr": 0.62}, "threshold_shift_V": -0.665, "largest_force_left_eV_per_angstrom": 0.109, "dopants": {"Zr": {"effective_coordination_number": 5.18, "oxygen_bond_angstrom": 2.075, "share_of_its_oxygens_on_Si": 0.22, "share_of_its_oxygens_on_Hf": 0.62}}, "Si_O_Si_bridges": 44, "oxygens_on_one_Si": 8, "O_O_bonds": 0}, "structure_from_the_learned_potentials": {"cell_angstrom": [10.5, 10.5, 29.0], "elements": "Si O O O O Si O Si O O O O O O O O Si O O O O Si Si O Si Si Si Si O O O O O O O O O Si O O O Si Si O O O Si O Si Si Si Si O O Si O O O O O O O Si Si O O Si Si O Si O O Hf O O O Hf O O Hf O Hf Hf Hf O O O Hf Hf Hf O O O O O O O O O O O Hf O Hf Hf O O O Hf Hf O Hf O Hf O O O O O Hf Hf O O O O O Hf O O O O Hf Hf O Hf O O O O O O O Hf Hf O O Zr Zr O Zr O O O Zr Zr Zr O O O O Zr O O O Zr O O O", "tags": "111110011001101000000000011101110111111111001001100110110110101100000001212111111121211212121212122122221121111111212222212221112212211122221222111111111111111111111111", "positions_angstrom": [[1.654, 8.758, 12.006], [8.324, 1.234, 14.529], [9.329, 1.076, 11.252], [2.519, 7.573, 11.275], [4.228, 0.106, 10.257], [8.188, 0.898, 6.65], [1.486, 5.811, 5.001], [2.9, 0.688, 10.912], [1.319, 5.462, 12.137], [5.612, 6.841, 6.998], [10.018, 4.666, 8.26], [8.107, 3.174, 9.988], [9.361, 5.931, 11.282], [2.063, 1.444, 7.621], [8.579, 9.214, 10.305], [3.98, 1.221, 5.672], [5.26, 0.381, 6.243], [0.76, 6.857, 7.316], [5.217, 0.581, 7.844], [10.128, 4.132, 5.754], [8.543, 2.496, 6.977], [6.962, 6.324, 7.796], [1.515, 7.2, 5.91], [6.756, 0.891, 5.838], [4.861, 9.972, 8.952], [2.319, 5.986, 10.95], [9.514, 2.345, 10.252], [8.145, 2.671, 15.253], [9.312, 0.175, 5.676], [3.104, 2.276, 11.092], [7.038, 4.948, 11.757], [3.593, 5.017, 10.959], [3.102, 7.544, 6.124], [0.319, 9.198, 11.255], [8.465, 9.191, 15.511], [2.58, 10.144, 12.186], [6.218, 9.344, 9.524], [10.393, 4.757, 11.807], [1.716, 0.288, 9.89], [10.25, 1.679, 8.954], [6.655, 5.39, 9.142], [9.148, 10.315, 14.525], [1.259, 4.335, 5.714], [4.125, 8.691, 8.259], [1.546, 5.809, 9.565], [7.865, 5.227, 6.931], [2.407, 1.551, 5.991], [8.943, 9.718, 13.002], [8.312, 5.553, 12.538], [0.943, 5.465, 8.137], [9.067, 4.085, 7.009], [7.701, 9.164, 8.967], [7.285, 3.875, 14.59], [0.387, 9.993, 7.54], [9.395, 9.953, 11.473], [9.572, 3.195, 15.788], [1.448, 0.438, 5.295], [2.037, 4.69, 14.57], [4.316, 3.515, 13.0], [7.754, 7.709, 8.229], [0.051, 3.427, 10.913], [8.077, 10.421, 7.995], [6.86, 4.233, 10.293], [4.155, 3.53, 11.412], [0.643, 8.482, 5.358], [5.111, 9.277, 5.919], [0.287, 9.986, 5.917], [4.492, 8.036, 6.802], [2.027, 2.975, 5.257], [0.948, 0.635, 8.541], [1.867, 4.512, 7.218], [1.861, 1.621, 13.841], [8.488, 9.694, 22.46], [2.532, 6.566, 16.523], [4.607, 9.687, 23.947], [0.748, 9.692, 20.121], [7.6, 2.641, 18.666], [3.493, 8.232, 14.542], [6.071, 9.662, 20.118], [2.294, 6.258, 18.593], [8.728, 9.62, 20.298], [5.002, 7.899, 19.91], [0.653, 0.932, 23.557], [2.213, 9.666, 18.552], [7.373, 0.945, 22.177], [8.747, 4.385, 18.46], [1.121, 7.971, 18.372], [5.905, 0.94, 23.571], [7.57, 6.196, 18.63], [3.245, 6.178, 22.466], [7.756, 6.015, 16.539], [1.798, 9.68, 23.985], [8.783, 6.222, 20.312], [4.608, 6.181, 23.948], [3.54, 6.246, 20.311], [1.8, 6.177, 23.985], [3.709, 7.942, 18.352], [7.053, 6.193, 23.999], [1.803, 2.678, 23.984], [6.333, 0.893, 18.377], [4.658, 4.437, 21.983], [0.656, 7.93, 23.562], [4.654, 0.935, 21.985], [0.655, 4.43, 23.561], [10.238, 0.961, 19.848], [3.547, 2.629, 20.289], [4.61, 2.689, 23.94], [6.089, 2.736, 20.043], [6.083, 4.646, 16.042], [10.19, 7.943, 19.857], [2.609, 9.597, 16.552], [4.916, 0.958, 19.901], [8.814, 2.66, 20.351], [10.162, 4.478, 19.879], [9.9, 0.944, 21.974], [0.814, 2.799, 19.925], [9.905, 7.938, 21.978], [4.658, 7.929, 21.988], [9.858, 9.693, 23.932], [5.904, 4.44, 23.573], [8.491, 6.193, 22.466], [3.482, 4.495, 18.432], [7.376, 7.941, 22.18], [7.053, 2.691, 23.993], [7.05, 9.691, 23.99], [3.523, 9.79, 20.205], [4.893, 4.436, 19.854], [7.152, 2.372, 16.564], [2.127, 0.93, 22.169], [9.859, 6.188, 23.939], [6.076, 6.123, 20.084], [8.489, 2.694, 22.462], [3.244, 9.681, 22.468], [1.221, 0.917, 18.37], [5.224, 1.174, 16.542], [0.82, 6.163, 20.074], [9.902, 4.442, 21.977], [2.131, 7.928, 22.176], [7.375, 4.447, 22.182], [2.127, 4.429, 22.171], [6.236, 4.475, 18.119], [9.861, 2.69, 23.934], [5.906, 7.937, 23.575], [3.243, 2.681, 22.463], [3.848, 1.209, 18.099], [9.461, 4.461, 13.126], [2.062, 6.742, 14.65], [2.292, 2.725, 18.454], [5.498, 3.358, 10.499], [8.758, 7.227, 15.38], [0.921, 4.649, 18.052], [8.854, 7.913, 18.287], [5.171, 6.335, 15.759], [7.525, 9.631, 18.649], [2.178, 10.27, 14.631], [3.164, 2.859, 14.54], [0.185, 10.412, 14.965], [4.718, 3.177, 15.956], [8.826, 0.917, 18.409], [5.623, 9.715, 16.408], [4.402, 8.123, 16.334], [0.088, 6.386, 15.398], [8.024, 6.694, 13.619], [1.979, 2.879, 16.432], [0.622, 4.324, 16.05], [1.252, 8.362, 13.519], [6.342, 7.883, 18.298], [3.948, 0.899, 15.021]]}, "structure_after_r2SCAN": {"cell_angstrom": [10.5, 10.5, 29.0], "elements": "Si O O O O Si O Si O O O O O O O O Si O O O O Si Si O Si Si Si Si O O O O O O O O O Si O O O Si Si O O O Si O Si Si Si Si O O Si O O O O O O O Si Si O O Si Si O Si O O Hf O O O Hf O O Hf O Hf Hf Hf O O O Hf Hf Hf O O O O O O O O O O O Hf O Hf Hf O O O Hf Hf O Hf O Hf O O O O O Hf Hf O O O O O Hf O O O O Hf Hf O Hf O O O O O O O Hf Hf O O Zr Zr O Zr O O O Zr Zr Zr O O O O Zr O O O Zr O O O", "tags": "111110011001101000000000011101110111111111001001100110110110101100000001212111111121211212121212122122221121111111212222212221112212211122221222111111111111111111111111", "positions_angstrom": [[1.648, 8.696, 12.042], [8.345, 1.199, 14.541], [9.346, 1.018, 11.214], [2.509, 7.489, 11.341], [4.193, 0.067, 10.253], [8.188, 0.898, 6.65], [1.486, 5.811, 5.001], [2.875, 0.646, 10.926], [1.332, 5.338, 12.141], [5.612, 6.841, 6.998], [10.018, 4.666, 8.26], [8.098, 3.123, 9.957], [9.384, 5.851, 11.296], [2.063, 1.444, 7.621], [8.591, 9.172, 10.295], [3.98, 1.221, 5.672], [5.26, 0.381, 6.243], [0.76, 6.857, 7.316], [5.217, 0.581, 7.844], [10.128, 4.132, 5.754], [8.543, 2.496, 6.977], [6.962, 6.324, 7.796], [1.515, 7.2, 5.91], [6.756, 0.891, 5.838], [4.861, 9.972, 8.952], [2.316, 5.912, 10.968], [9.503, 2.298, 10.227], [8.164, 2.634, 15.272], [9.312, 0.175, 5.676], [3.105, 2.23, 11.102], [7.047, 4.875, 11.739], [3.601, 4.96, 10.959], [3.102, 7.544, 6.124], [0.324, 9.127, 11.268], [8.496, 9.138, 15.492], [2.572, 10.084, 12.188], [6.225, 9.36, 9.523], [10.399, 4.66, 11.806], [1.679, 0.28, 9.904], [10.236, 1.669, 8.91], [6.658, 5.365, 9.132], [9.167, 10.278, 14.52], [1.259, 4.335, 5.714], [4.125, 8.691, 8.259], [1.555, 5.783, 9.568], [7.865, 5.227, 6.931], [2.407, 1.551, 5.991], [8.953, 9.695, 12.994], [8.321, 5.454, 12.536], [0.943, 5.465, 8.137], [9.067, 4.085, 7.009], [7.705, 9.163, 8.965], [7.288, 3.831, 14.612], [0.387, 9.993, 7.54], [9.408, 9.904, 11.465], [9.581, 3.178, 15.812], [1.448, 0.438, 5.295], [2.073, 4.652, 14.6], [4.35, 3.453, 12.997], [7.754, 7.709, 8.229], [0.062, 3.356, 10.882], [8.077, 10.421, 7.995], [6.852, 4.186, 10.268], [4.165, 3.473, 11.412], [0.643, 8.482, 5.358], [5.111, 9.277, 5.919], [0.287, 9.986, 5.917], [4.492, 8.036, 6.802], [2.027, 2.975, 5.257], [0.948, 0.635, 8.541], [1.867, 4.512, 7.218], [1.916, 1.583, 13.851], [8.544, 9.694, 22.491], [2.538, 6.552, 16.554], [4.663, 9.687, 23.977], [0.788, 9.682, 20.152], [7.632, 2.628, 18.7], [3.498, 8.199, 14.574], [6.11, 9.654, 20.155], [2.316, 6.244, 18.628], [8.772, 9.616, 20.325], [5.033, 7.892, 19.936], [0.709, 0.932, 23.588], [2.239, 9.648, 18.588], [7.429, 0.945, 22.208], [8.766, 4.375, 18.483], [1.141, 7.957, 18.404], [5.961, 0.94, 23.602], [7.593, 6.191, 18.657], [3.301, 6.178, 22.497], [7.772, 6.006, 16.558], [1.854, 9.68, 24.016], [8.82, 6.214, 20.335], [4.664, 6.181, 23.979], [3.58, 6.249, 20.336], [1.856, 6.177, 24.016], [3.725, 7.933, 18.38], [7.109, 6.193, 24.03], [1.859, 2.678, 24.015], [6.36, 0.884, 18.414], [4.714, 4.437, 22.014], [0.712, 7.93, 23.593], [4.71, 0.935, 22.016], [0.711, 4.43, 23.592], [10.275, 0.953, 19.874], [3.583, 2.622, 20.319], [4.666, 2.689, 23.971], [6.124, 2.736, 20.071], [6.112, 4.642, 16.071], [10.219, 7.934, 19.883], [2.625, 9.58, 16.58], [4.948, 0.953, 19.933], [8.851, 2.652, 20.374], [10.187, 4.47, 19.903], [9.956, 0.944, 22.004], [0.851, 2.799, 19.961], [9.961, 7.938, 22.009], [4.714, 7.929, 22.019], [9.914, 9.693, 23.962], [5.96, 4.44, 23.604], [8.547, 6.193, 22.497], [3.502, 4.485, 18.47], [7.432, 7.941, 22.211], [7.109, 2.691, 24.024], [7.106, 9.691, 24.021], [3.562, 9.785, 20.236], [4.924, 4.432, 19.881], [7.196, 2.333, 16.592], [2.183, 0.93, 22.2], [9.915, 6.188, 23.97], [6.115, 6.113, 20.117], [8.545, 2.694, 22.493], [3.3, 9.681, 22.498], [1.249, 0.908, 18.414], [5.247, 1.156, 16.582], [0.856, 6.147, 20.108], [9.958, 4.442, 22.008], [2.187, 7.928, 22.207], [7.431, 4.447, 22.213], [2.183, 4.429, 22.202], [6.252, 4.469, 18.14], [9.917, 2.69, 23.964], [5.962, 7.937, 23.606], [3.299, 2.681, 22.494], [3.875, 1.194, 18.135], [9.455, 4.342, 13.11], [2.074, 6.701, 14.684], [2.32, 2.71, 18.493], [5.491, 3.306, 10.469], [8.777, 7.169, 15.356], [0.939, 4.63, 18.078], [8.874, 7.904, 18.319], [5.18, 6.314, 15.77], [7.551, 9.621, 18.685], [2.198, 10.242, 14.664], [3.212, 2.825, 14.567], [0.203, 10.392, 14.959], [4.752, 3.161, 15.997], [8.859, 0.905, 18.438], [5.629, 9.698, 16.451], [4.418, 8.104, 16.359], [0.097, 6.32, 15.401], [8.034, 6.599, 13.612], [2.005, 2.836, 16.458], [0.651, 4.281, 16.087], [1.244, 8.317, 13.554], [6.356, 7.872, 18.327], [3.969, 0.878, 15.067]]}, "run_times": ["melt and quench of 2 cells with the learned potential PET-MAD, 64 runs (168 atoms): 2,068 to 5,684 s each on 4 vCPUs (AMD EPYC, Intel Xeon).", "r²SCAN relaxation, 127 runs (168 atoms): 86 to 1,013 s each on 16 vCPUs (AMD EPYC, Intel Xeon).", "HSE06 single point, 4 runs (168 atoms): 453 to 601 s each on 16 vCPUs (AMD EPYC)."]}